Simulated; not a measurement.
{"formula": "Ag2VF7", "space_group": "C2/c", "property": "effective masses", "method": {"name": "r²SCAN without spin–orbit coupling or phonons, as the bare bands' conductivity masses, averaged over each edge's carriers at 300 K", "program": "The DFT code and BoltzTraP2 26.3.1"}, "notes": ["A carrier's mass is the harmonic mean over directions.", "The distance to the next band is the least at one k-point, among the states within 0.1 eV of the edge.", "A density-of-states mass gives the effective density of states at 300 K, and can lie under the conductivity mass where a band isn't parabolic.", "Values are capped at 50 mₑ. A heavier mass is only rough, and the interpolation's noise can make it far too light.", "Coordinates of k are in the reciprocal axes of the conventional cell.", "The remaining notes are on the crystal's structure and ground state.", "r²SCAN puts Cu's and Ag's filled d levels too high, so such a compound's gap is typically 1 to 2 eV too narrow, and can close."], "caution": "Some of these results are doubtful; see the notes after them.", "structure": {"cell": {"a": 11.578, "b": 7.918, "c": 7.914, "beta": 129.83}, "sites": [["Ag", "8f", 0.2009, 0.1248, 0.3415], ["V", "4e", 0, 0.7357, 0.25], ["F", "4e", 0, 0.2479, 0.25], ["F", "8f", 0.1032, 0.0974, 0.9542], ["F", "8f", 0.1044, 0.4192, 0.9598], ["F", "8f", 0.1351, 0.2516, 0.7105]], "relaxed_in": "r²SCAN", "starting_structure": "a calculated one from the Alexandria database"}, "values": {"electron_mass_mₑ": 35, "electron_masses_by_direction_mₑ": {"normal to the bc plane": 18, "along b": "over 50", "along c": "over 50"}, "electron_density_of_states_mass_mₑ": 28, "effective_density_of_conduction_states_at_300_K_per_cm3": 3.7e+21, "conduction_bottom_at": "zone-boundary point k = (1, 0, 0)", "distance_to_the_next_conduction_band_eV": 0.0, "hole_mass_mₑ": 4.1, "hole_masses_by_direction_mₑ": {"at 2° from the normal to the bc plane": 1.8, "along b": 8.8, "at 2° from c": 17}, "hole_density_of_states_mass_mₑ": 5.0, "effective_density_of_valence_states_at_300_K_per_cm3": 2.8e+20, "valence_top_at": "zone-boundary point k = (1, 0, 0)", "distance_to_the_next_valence_band_eV": 0.27}, "ground_state": {"method": "r²SCAN", "program": "dft", "energy_above_hull_meV_per_atom": 56, "magnetic_order": "none"}, "notes_on_the_results": {"notes": ["Electrons, whose edge lies at the zone-boundary point k = (1, 0, 0): 18.0 mₑ normal to the bc plane, 50 along b and 95 along c, with a harmonic mean of 34.8. Their density-of-states mass, with all bands and valleys, is 27.7 mₑ. At the edge's own wavevector, the next band lies 0.03 eV higher. Among the states within 0.1 eV of the edge, that vertical distance falls to zero.", "The gap of these bands, 0.47 eV, is well under HSE06's with spin–orbit coupling, 1.24, so their edges may be other states than the real ones, or have other shapes."], "on_the_method": {"known_error": "We have no test on bands as narrow as its electrons' and holes', whose masses depend strongly on the functional, and whose real carriers often hop as small polarons."}}, "run_times": {"this_property": ["r²SCAN single point with band energies, 5 runs (20 atoms, 96 k-points): from 13 s (bands at 57 k-points) to 38 s (bands at 320 k-points) on 16 vCPUs (AMD EPYC), summing to 2.2 min.", "BoltzTraP2, band interpolation and Boltzmann transport (20 atoms, 9 bands, 474 irreducible k-points): 8 s on 4 vCPUs (AMD EPYC).", "Together these used 35 vCPU-minutes."]}}